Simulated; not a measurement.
{"formula": "Ba2TbNbO6", "space_group": "I4/m", "property": "lattice thermal conductivity", "of": {"temperature_K": 300}, "method": {"name": "the phonons' Boltzmann equation with three-phonon, four-phonon and isotope scattering, and wave-like tunnelling between branches, on forces from r²SCAN", "program": "Our DFT code, phono3py 4.13 and FourPhonon 1.3, with our own scripts for the force constants", "known_error": "In our test of r²SCAN near 300 K on 7 crystals with such strongly damped phonons, it was typically a factor of 1.4 from the measured value, and mostly too low."}, "notes": ["The conductivity is a mean over directions, for the perfect lattice as it is at 0 K, whether or not that survives to this temperature.", "The force constants were fitted to the forces in 128 randomly displaced supercells, with Born charges found by perturbation theory in our DFT code with r²SCAN.", "The strongest bonds set the cubic forces' share, which says little of a loosely held atom.", "The carriers' medians are weighted by the heat that each mode carries, and that of the free path needn't be the product of the other two. These medians follow whichever modes still carry the heat, so more scattering can raise them.", "Branches are counted from the lowest at each wavevector.", "The phonons' mesh has 810 wavevectors, and a listed mode's share of the heat is that of all its equivalent wavevectors together. The modes nearest Γ also stand for the longer waves that the mesh misses, so their shares, and those of the lowest frequencies, depend on the mesh. The four-phonon rates are sampled at random, so the lifetime and share of a mode that is scattered mostly that way can be far off.", "Tunnelling between branches is in the conductivity, and is left out of the shares of the heat and of the medians.", "The grains' walls are taken to scatter every phonon. The values by axis within one grain have the bulk crystal's tunnelling.", "The 4f levels of Tb, which scatter phonons and hold heat in a real crystal, are left out.", "An element's sites are numbered in the order in which the structure lists them.", "Wavevectors q are in the reciprocal axes of the conventional cell.", "Our tests of these vibrations against measurement had no crystal with a partly filled 4f shell in the core.", "The remaining notes are on the crystal's structure and ground state.", "Tb is calculated as trivalent, with its 4f electrons held in the core, so their moment and levels are left out. Its PAW file is pslibrary's, regenerated with an added f projector that was set by agreement with VASP.", "Tb's filled 4f level can really lie above the anions' bands, and narrow the gap greatly.", "The gap in r²SCAN is usually too narrow, unless a real 4f level lies inside it."], "caution": "Some of these results are doubtful; see the notes after them.", "structure": {"cell": {"a": 5.975, "c": 8.518}, "sites": [["Ba", "4d", 0, 0.5, 0.25], ["Tb", "2a", 0, 0, 0], ["Nb", "2b", 0, 0, 0.5], ["O", "4e", 0, 0, 0.2651], ["O", "8h", 0.2343, 0.2967, 0]], "relaxed_in": "r²SCAN", "starting_structure": "a measured one from the Crystallography Open Database"}, "values": {"conductivity_W_per_m_K": 1.6, "conductivity_by_axis_W_per_m_K": {"a": 1.6, "b": 1.6, "c": 1.6}, "isotopically_pure_conductivity_W_per_m_K": 1.6, "conductivity_in_100_nm_grains_W_per_m_K": 1.5, "conductivity_by_axis_within_one_100_nm_grain_W_per_m_K": {"a": 1.5, "b": 1.5, "c": 1.6}, "frequency_below_which_heat_is_carried_in_100_nm_grains_cm-1": {"50%": 127, "90%": 351}, "percent_of_heat_by_the_lowest_three_branches_in_100_nm_grains": 23, "lattice_thermal_diffusivity_mm2_per_s": 0.69, "isochoric_heat_capacity_MJ_per_m3_K": 2.29, "heat_carriers": {"median_free_path_nm": 1.4, "median_speed_km_per_s": 2.1, "median_lifetime_ps": 0.66, "percent_of_heat_capacity_that_carries_half_the_heat": 12}, "frequency_below_which_heat_is_carried_cm-1": {"50%": 127, "90%": 349}, "percent_of_heat_by_frequency_cm-1": {"0 to 100": 35, "100 to 200": 42, "200 to 300": 7, "300 to 400": 8, "400 to 500": 2, "500 to 600": 5, "over 600": 1}, "percent_of_heat_by_branch": {"1": 9, "2": 11, "3": 3, "4": 5, "5": 4, "6": 2, "7 to 30": 65}, "modes_that_carry_the_most_heat": [{"branch": 4, "at": "q = (1/9, 0, 0)", "equivalent_wavevectors": 4, "frequency_cm-1": 36, "speed_km_per_s": 5.7, "lifetime_ps": 2.5, "percent_of_heat": 1.6}, {"branch": 2, "at": "q = (1/9, 0, 0)", "equivalent_wavevectors": 4, "frequency_cm-1": 23, "speed_km_per_s": 3.6, "lifetime_ps": 4.2, "percent_of_heat": 1.1}, {"branch": 4, "at": "q = (1/9, 1/9, 0)", "equivalent_wavevectors": 4, "frequency_cm-1": 53, "speed_km_per_s": 5.5, "lifetime_ps": 1.7, "percent_of_heat": 1.0}, {"branch": 1, "at": "q = (1/9, 0, 1/5)", "equivalent_wavevectors": 8, "frequency_cm-1": 30, "speed_km_per_s": 3.0, "lifetime_ps": 2.1, "percent_of_heat": 0.8}, {"branch": 5, "at": "q = (1/9, 0, 1/5)", "equivalent_wavevectors": 8, "frequency_cm-1": 62, "speed_km_per_s": 5.2, "lifetime_ps": 0.67, "percent_of_heat": 0.8}, {"branch": 2, "at": "q = (1/9, 1/9, 0)", "equivalent_wavevectors": 4, "frequency_cm-1": 27, "speed_km_per_s": 3.0, "lifetime_ps": 4.5, "percent_of_heat": 0.7}, {"branch": 3, "at": "q = (0, 0, 1/5)", "equivalent_wavevectors": 2, "frequency_cm-1": 49, "speed_km_per_s": 5.7, "lifetime_ps": 1.3, "percent_of_heat": 0.6}, {"branch": 5, "at": "q = (2/9, 0, 0)", "equivalent_wavevectors": 4, "frequency_cm-1": 69, "speed_km_per_s": 4.8, "lifetime_ps": 1.6, "percent_of_heat": 0.6}], "heat_capacity_weighted_anharmonic_linewidth_percent_of_frequency": 6.2, "cubic_forces_at_classical_thermal_displacements_percent_of_harmonic": 14, "four_phonon_percent_of_heat_carrying_phonons_scattering": 25, "tunnelling_percent_of_conductivity": 29}, "ground_state": {"method": "r²SCAN", "program": "our DFT code", "energy_above_hull_meV_per_atom": 0, "magnetic_order_without_4f_moments": "none"}, "notes_on_the_results": {"notes": ["The conductivity would be 30% higher without four-phonon scattering, and 3% lower in the relaxation-time approximation.", "Our own correction for the longest sound waves, which phono3py's mesh samples poorly, gives 3% of the conductivity.", "Tunnelling isn't calculated again for the mean values without four-phonon scattering, with one isotope of each element and in grains, but is held at 0.46 W/(m K).", "By the fitted force constants, the lowest optical mode at Γ is 17 cm⁻¹, with 97% of its kinetic energy on O (52% on O1 and 45% on O2); and the lowest mode of the waves that double the cell, at q = (1/2, 1/2, 0), is 55 cm⁻¹, with 63% of its kinetic energy on O (32% on O1 and 31% on O2) and 37% on Ba. Under 40 cm⁻¹ the fit can be off by tens of cm⁻¹, and can hide a weak instability.", "At 300 K its phonons are strongly damped. Heat then also shifts their frequencies, which is left out, and can change the value by a third or more.", "A separate calculation of its harmonic spectrum, by frozen waves, found no imaginary mode at its own wavevectors."]}, "run_times": {"this_property": ["Drawing of randomly displaced supercells: 2 s on 4 vCPUs (AMD EPYC).", "Our DFT code, r²SCAN single point, 116 runs: from 8 s (30 atoms, 4 k-points) to 30 s (40 atoms, 2×2×2 k-mesh) on 4 vCPUs (AMD EPYC), summing to 36 min.", "Our DFT code, r²SCAN single point, 16 runs (50 atoms): from 7 s to 17 s (both of those: 2×2×2 k-mesh) on 16 vCPUs (AMD EPYC), summing to 3.1 min.", "Our DFT code, r²SCAN DFPT permittivity and Born charges with their ground state (10 atoms, 4×4×4 k-mesh, 4×4×4 k-mesh for the field's response in a reduced basis, 288-point k-mesh for the sum of the electric susceptibility): 69 s on 16 vCPUs (AMD EPYC).", "phono3py and FourPhonon, phonon Boltzmann transport with three-phonon scattering and randomly sampled four-phonon processes, after a fit of force constants to given forces (10 atoms, 810 three-phonon q-points): 4.2 min on 16 vCPUs (AMD EPYC).", "Together these used 4.7 vCPU-hours."]}}